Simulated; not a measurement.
{"material": "amorphous SiO₂/largely crystalline HfO₂ with an oxide layer of 50% Nb and 50% Ta", "family": "dipole layers between amorphous silica and largely crystalline hafnia", "design": {"dopant": "Nb", "codopant": "Ta", "share": 50}, "added_cations_1e14_per_cm2": {"Nb": 3.63, "Ta": 3.63}, "method": "Learned potentials made this structure. NEP89 quenched the two films, and PET-MAD relaxed them, and then, with every mass set to 25 u, melted the middle of the stack at 5000 K, held it at 3200 K for 4.5 ps, cooled it to 1400 K in 9 ps and then to 100 K, and relaxed it. r²SCAN at 500 eV (PAW, Γ point, dipole correction) then relaxed it for up to 12 steps, towards 0.12 eV/Å. Atoms tagged 0 stayed where the potentials put them, and those tagged 2 moved as one body. The undoped stacks' and crystalline oxides' values were calculated beforehand in the DFT code, with the same PAW files. A threshold shift is the vacuum step of a blank, which is the same stack with a layer of HfO₂, less this stack's.", "check_against_measurements": "This method missed its check: for six elements, differences between mean shifts were 0.32 V off, where 0.25 was allowed and predicting no change gives 0.44. That supports a large change's direction, and not its size. The other quantities are unchecked. No measured shift was compared for Nb.", "limits": "There is no silicon channel, gate metal or fixed charge, and the layer was put at the interface by hand. The potentials have no explicit long-range electrostatics. PET-MAD's energies favour large dipoles more than r²SCAN's do, so it probably exaggerates differences between layers. The slab's free faces can set its gap. The melt's height is fixed by an assumed volume for each oxide, which the added thickness mostly repeats.", "note": "This is one small glass. Its step scatters from glass to glass by 0.6 to 1.2 V, depending on the layer, so only the mean of many is a prediction. A state's shares are as the DFT code divides it among the atoms, and another division would give other shares.", "zero_of_the_shifts": "The blank only adds HfO₂ to HfO₂, which should shift nothing, yet its vacuum step lies 0.26 ± 0.05 V from that of the stack with no layer, for an unknown cause. So the zero of these shifts is unsure by about that much, and those from the blank were mostly more negative than the measured ones. This layer's mean shift is negative from the blank and positive from the stack with no layer, so the calculation doesn't show which way it moves a threshold.", "threshold_shift_of_all_cells_V": {"mean": -0.201, "standard_error": 0.067, "cells": 128, "mean_from_the_stack_with_no_layer": 0.063}, "r2SCAN": {"vacuum_step_hafnia_less_silica_eV": -1.608, "slab_gap_eV": 3.214, "highest_filled_state_shares": {"O": 0.94, "Si": 0.01, "Hf": 0.01, "Ta": 0.03, "Nb": 0.0}, "lowest_empty_state_shares": {"O": 0.33, "Si": 0.0, "Hf": 0.09, "Ta": 0.0, "Nb": 0.58}, "threshold_shift_V": -0.019, "largest_force_left_eV_per_angstrom": 0.083, "dopants": {"Nb": {"effective_coordination_number": 4.81, "oxygen_bond_angstrom": 1.914, "share_of_its_oxygens_on_Si": 0.15, "share_of_its_oxygens_on_Hf": 0.6}, "Ta": {"effective_coordination_number": 5.3, "oxygen_bond_angstrom": 1.955, "share_of_its_oxygens_on_Si": 0.1, "share_of_its_oxygens_on_Hf": 0.6}}, "Si_O_Si_bridges": 44, "oxygens_on_one_Si": 8, "O_O_bonds": 0}, "structure_from_the_learned_potentials": {"cell_angstrom": [10.5, 10.5, 30.0], "elements": "O O O Si O Si Si Si O O O O O O Si O Si Si O O O O O O Si O Si O O Si Si Si O Si O O O Si Si O O O O O O O O Si O O O Si O Si O O O O O O Si O Si O Si O Si O Si O Si O O O O O O O Hf O O O O O O Hf Hf Hf O Hf O Hf O O Hf O O O O O O O O O O Hf O O Hf O O O O Hf O Hf Hf O O O O Hf O Hf O O Hf O O O Hf Hf O O Hf Hf Hf Hf O Hf Hf O O Hf O O O O O Ta O O O O O Ta O Ta Nb Nb O Nb O O Ta O O O Nb O O O", "tags": "1010001111111110011110001100010101011111001110111010111000000010011100001121121121221222111112221212112112221122111122222121122111112122222122211111111111111111111111111111", "positions_angstrom": [[4.415, 6.01, 10.609], [4.009, 0.845, 5.893], [1.73, 2.05, 12.324], [4.506, 9.771, 6.008], [3.148, 3.468, 6.36], [2.521, 4.906, 6.957], [3.17, 5.197, 9.93], [9.203, 2.909, 9.485], [3.984, 0.647, 11.603], [9.72, 6.051, 11.072], [9.001, 0.99, 12.978], [0.212, 9.613, 12.78], [1.768, 5.941, 10.192], [7.851, 7.818, 12.231], [5.573, 3.151, 13.937], [4.399, 2.02, 8.253], [7.486, 9.611, 6.2], [4.823, 3.113, 9.398], [4.352, 2.874, 12.885], [3.201, 0.923, 14.169], [6.67, 0.689, 12.038], [7.993, 0.663, 6.058], [10.472, 0.589, 6.443], [8.596, 8.468, 5.785], [5.482, 0.652, 10.927], [7.257, 6.076, 10.393], [9.773, 7.464, 6.341], [3.448, 8.718, 5.297], [9.188, 4.302, 8.47], [3.279, 1.648, 12.686], [3.411, 1.947, 6.956], [8.421, 7.066, 10.956], [0.634, 7.739, 5.452], [0.578, 3.144, 11.904], [2.069, 1.305, 7.614], [9.245, 2.602, 15.196], [8.609, 9.238, 14.431], [9.7, 10.297, 13.88], [0.779, 5.928, 11.5], [8.218, 2.527, 10.765], [2.666, 6.396, 6.249], [0.243, 10.16, 8.838], [8.883, 8.313, 9.989], [3.478, 3.612, 10.224], [1.33, 4.556, 12.141], [9.349, 5.873, 6.268], [5.702, 9.912, 9.909], [1.203, 8.588, 12.076], [0.931, 8.448, 10.471], [8.902, 1.745, 8.336], [5.689, 2.129, 10.301], [9.834, 4.478, 6.982], [5.741, 4.457, 9.059], [7.834, 1.83, 12.22], [0.134, 2.928, 10.326], [1.863, 9.152, 7.137], [10.144, 7.732, 7.918], [6.03, 9.548, 5.427], [9.42, 3.087, 6.177], [0.948, 4.583, 7.131], [9.185, 1.55, 6.736], [3.348, 5.159, 8.314], [5.801, 5.992, 9.724], [7.209, 9.273, 7.762], [2.166, 7.961, 6.023], [7.101, 3.007, 13.24], [10.302, 8.652, 9.284], [9.749, 3.475, 12.812], [1.078, 0.036, 7.498], [4.611, 9.432, 7.606], [5.838, 8.989, 8.56], [5.655, 7.423, 8.949], [0.605, 4.233, 20.998], [1.892, 1.093, 16.718], [1.713, 4.262, 24.651], [7.84, 5.778, 13.793], [8.216, 7.93, 20.206], [4.152, 0.753, 24.701], [0.002, 2.007, 16.486], [5.846, 4.238, 20.98], [1.748, 2.515, 22.694], [3.476, 2.587, 19.055], [1.712, 0.762, 24.647], [6.965, 7.756, 24.652], [5.919, 2.48, 19.086], [5.59, 4.256, 23.178], [0.342, 4.259, 23.175], [8.258, 6.005, 24.275], [7.698, 4.397, 16.052], [7.244, 2.606, 20.608], [5.432, 9.527, 19.157], [1.934, 6.049, 20.524], [8.695, 2.499, 19.201], [4.155, 4.255, 24.702], [5.59, 0.754, 23.178], [9.403, 0.758, 24.703], [0.115, 0.231, 15.17], [1.75, 9.507, 22.693], [2.179, 5.667, 16.455], [9.406, 4.257, 24.701], [4.508, 0.736, 17.364], [8.364, 4.406, 20.791], [9.721, 2.51, 22.885], [5.827, 0.837, 20.988], [5.23, 4.543, 17.267], [8.256, 9.505, 24.277], [9.726, 9.51, 22.888], [4.473, 2.505, 22.888], [1.819, 9.311, 20.482], [3.133, 0.559, 20.377], [7.0, 6.007, 22.692], [9.724, 6.007, 22.882], [3.173, 7.797, 20.522], [4.591, 4.314, 19.361], [5.854, 7.694, 21.127], [9.858, 4.205, 19.336], [8.255, 2.507, 24.278], [4.475, 9.504, 22.885], [7.001, 9.501, 22.694], [6.964, 4.259, 24.648], [1.714, 7.756, 24.645], [1.218, 9.536, 16.934], [1.751, 6.004, 22.689], [4.248, 7.719, 18.71], [3.349, 5.887, 18.962], [4.475, 6.005, 22.885], [0.339, 0.76, 23.178], [2.643, 9.014, 15.548], [0.619, 0.742, 21.066], [3.102, 4.278, 20.838], [6.925, 9.35, 20.612], [2.059, 2.514, 20.591], [9.406, 7.755, 24.698], [8.395, 5.558, 18.504], [0.342, 7.756, 23.173], [5.593, 7.754, 23.178], [3.006, 6.004, 24.274], [3.005, 2.506, 24.276], [4.155, 7.754, 24.702], [7.315, 6.202, 20.538], [3.006, 9.503, 24.276], [6.998, 2.505, 22.695], [6.962, 0.756, 24.648], [7.373, 7.752, 14.14], [0.644, 2.381, 19.156], [0.474, 9.76, 18.999], [0.633, 5.846, 18.9], [5.416, 2.076, 15.144], [1.002, 7.068, 12.62], [4.684, 0.952, 19.253], [9.626, 0.644, 17.58], [10.412, 3.958, 17.303], [4.547, 6.957, 16.761], [10.184, 5.39, 15.145], [5.29, 4.636, 14.558], [4.027, 5.327, 15.863], [8.335, 0.448, 20.505], [6.988, 5.629, 17.202], [9.877, 0.842, 19.478], [0.459, 5.888, 16.866], [2.698, 8.94, 18.275], [3.607, 8.292, 14.15], [0.69, 7.717, 21.068], [3.209, 3.431, 15.919], [8.851, 4.309, 14.365], [0.251, 7.765, 16.76], [7.282, 7.112, 16.175], [2.752, 8.865, 12.542], [3.662, 1.646, 15.898], [3.45, 6.479, 14.316], [5.453, 8.498, 14.104], [5.952, 6.176, 19.018]]}, "structure_after_r2SCAN": {"cell_angstrom": [10.5, 10.5, 30.0], "elements": "O O O Si O Si Si Si O O O O O O Si O Si Si O O O O O O Si O Si O O Si Si Si O Si O O O Si Si O O O O O O O O Si O O O Si O Si O O O O O O Si O Si O Si O Si O Si O Si O O O O O O O Hf O O O O O O Hf Hf Hf O Hf O Hf O O Hf O O O O O O O O O O Hf O O Hf O O O O Hf O Hf Hf O O O O Hf O Hf O O Hf O O O Hf Hf O O Hf Hf Hf Hf O Hf Hf O O Hf O O O O O Ta O O O O O Ta O Ta Nb Nb O Nb O O Ta O O O Nb O O O", "tags": "1010001111111110011110001100010101011111001110111010111000000010011100001121121121221222111112221212112112221122111122222121122111112122222122211111111111111111111111111111", "positions_angstrom": [[4.474, 5.973, 10.598], [4.009, 0.845, 5.893], [1.792, 1.962, 12.213], [4.506, 9.771, 6.008], [3.148, 3.468, 6.36], [2.521, 4.906, 6.957], [3.219, 5.166, 9.928], [9.232, 2.906, 9.454], [4.006, 0.565, 11.473], [9.744, 5.981, 11.099], [9.058, 0.811, 12.836], [0.35, 9.545, 12.567], [1.797, 5.841, 10.217], [7.746, 7.701, 12.146], [5.659, 2.959, 13.831], [4.399, 2.02, 8.253], [7.486, 9.611, 6.2], [4.861, 3.098, 9.379], [4.425, 2.723, 12.791], [3.244, 0.762, 14.039], [6.697, 0.643, 11.991], [7.993, 0.663, 6.058], [10.472, 0.589, 6.443], [8.596, 8.468, 5.785], [5.525, 0.635, 10.874], [7.337, 6.023, 10.246], [9.773, 7.464, 6.341], [3.448, 8.718, 5.297], [9.188, 4.302, 8.47], [3.322, 1.532, 12.584], [3.411, 1.947, 6.956], [8.458, 7.0, 10.91], [0.634, 7.739, 5.452], [0.635, 3.048, 11.817], [2.069, 1.305, 7.614], [9.325, 2.408, 15.108], [8.803, 9.049, 14.286], [9.829, 10.147, 13.69], [0.804, 5.842, 11.51], [8.262, 2.48, 10.716], [2.666, 6.396, 6.249], [0.243, 10.16, 8.838], [8.994, 8.29, 10.052], [3.528, 3.588, 10.224], [1.318, 4.47, 12.177], [9.349, 5.873, 6.268], [5.758, 9.888, 9.895], [1.362, 8.497, 11.933], [1.094, 8.356, 10.331], [8.902, 1.745, 8.336], [5.744, 2.116, 10.268], [9.834, 4.478, 6.982], [5.755, 4.442, 8.998], [7.92, 1.724, 12.138], [0.192, 2.905, 10.237], [1.863, 9.152, 7.137], [10.144, 7.732, 7.918], [6.03, 9.548, 5.427], [9.42, 3.087, 6.177], [0.948, 4.583, 7.131], [9.185, 1.55, 6.736], [3.348, 5.159, 8.314], [5.838, 5.973, 9.672], [7.209, 9.273, 7.762], [2.166, 7.961, 6.023], [7.202, 2.882, 13.178], [10.367, 8.632, 9.271], [9.782, 3.257, 12.703], [1.078, 0.036, 7.498], [4.611, 9.432, 7.606], [5.838, 8.989, 8.56], [5.655, 7.423, 8.949], [0.802, 3.851, 20.746], [2.052, 0.796, 16.592], [1.935, 3.883, 24.402], [7.989, 5.659, 13.711], [8.405, 7.541, 19.97], [4.374, 0.374, 24.452], [0.157, 1.745, 16.287], [6.045, 3.867, 20.724], [1.97, 2.136, 22.446], [3.653, 2.226, 18.791], [1.934, 0.383, 24.399], [7.187, 7.377, 24.403], [6.1, 2.1, 18.832], [5.812, 3.877, 22.929], [0.563, 3.88, 22.927], [8.48, 5.626, 24.027], [7.704, 4.164, 15.861], [7.428, 2.225, 20.346], [5.622, 9.157, 18.917], [2.099, 5.685, 20.28], [8.878, 2.125, 18.922], [4.377, 3.876, 24.453], [5.811, 0.375, 22.93], [9.624, 0.379, 24.455], [0.278, 0.116, 14.93], [1.972, 9.128, 22.445], [2.282, 5.522, 16.272], [9.627, 3.878, 24.452], [4.666, 0.359, 17.125], [8.56, 4.011, 20.574], [9.943, 2.131, 22.637], [6.023, 0.46, 20.742], [5.315, 4.226, 17.075], [8.478, 9.126, 24.028], [9.948, 9.131, 22.639], [4.695, 2.126, 22.639], [2.022, 8.943, 20.251], [3.323, 0.21, 20.141], [7.222, 5.628, 22.444], [9.946, 5.628, 22.633], [3.373, 7.426, 20.326], [4.745, 3.966, 19.126], [6.052, 7.333, 20.888], [10.023, 3.861, 19.107], [8.477, 2.128, 24.03], [4.696, 9.125, 22.637], [7.223, 9.122, 22.446], [7.186, 3.88, 24.4], [1.936, 7.376, 24.396], [1.304, 9.273, 16.792], [1.972, 5.624, 22.44], [4.403, 7.396, 18.523], [3.481, 5.539, 18.727], [4.697, 5.626, 22.636], [0.56, 0.381, 22.929], [2.728, 8.748, 15.389], [0.818, 0.405, 20.822], [3.29, 3.906, 20.599], [7.128, 8.966, 20.364], [2.246, 2.152, 20.33], [9.628, 7.376, 24.449], [8.464, 5.195, 18.316], [0.563, 7.377, 22.924], [5.815, 7.375, 22.93], [3.227, 5.625, 24.025], [3.226, 2.127, 24.028], [4.376, 7.375, 24.453], [7.496, 5.814, 20.303], [3.228, 9.124, 24.027], [7.22, 2.126, 22.447], [7.183, 0.376, 24.4], [7.483, 7.612, 14.083], [0.819, 2.029, 18.89], [0.6, 9.361, 18.846], [0.735, 5.544, 18.714], [5.507, 1.86, 15.006], [1.086, 7.023, 12.568], [4.871, 0.585, 19.001], [9.918, 0.235, 17.335], [10.584, 3.698, 17.103], [4.791, 6.635, 16.6], [10.295, 5.142, 14.986], [5.392, 4.453, 14.407], [4.105, 5.06, 15.702], [8.52, 0.088, 20.26], [7.043, 5.411, 17.029], [10.074, 0.485, 19.248], [0.548, 5.66, 16.675], [2.828, 8.616, 18.116], [3.722, 8.061, 14.001], [0.894, 7.353, 20.834], [3.273, 3.195, 15.768], [8.893, 4.103, 14.246], [0.314, 7.529, 16.597], [7.464, 6.922, 16.096], [2.918, 8.716, 12.39], [3.765, 1.398, 15.769], [3.576, 6.245, 14.151], [5.552, 8.33, 14.071], [6.06, 5.846, 18.843]]}, "run_times": ["melt and quench of 2 cells with the learned potential PET-MAD, 64 runs (172 atoms): 2,566 to 5,999 s each on 4 vCPUs (AMD EPYC, Intel Xeon).", "r²SCAN relaxation, 128 runs (172 atoms): 135 to 1,030 s each on 16 vCPUs (AMD EPYC, Intel Xeon).", "HSE06 single point, 4 runs (172 atoms): 442 to 1,088 s each on 16 vCPUs (AMD EPYC, Intel Xeon)."]}